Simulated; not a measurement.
{"material": "amorphous Ge₂₆Ga₈Te₆₆", "nominal_atomic_percent": {"Ga": 8.0, "Ge": 26.0, "Te": 66.0}, "how_its_cells_were_made": "A learned potential (a NEP) cooled 6 melts of about 100 atoms (starting temperature 1200 K) at 0.7 K/ps, under 0.3 GPa, and another, PET-MAD, annealed them. VASP, in r²SCAN+rVV10 without spin, then relaxed each glass's atoms and volume at 0 K. The melts were cooled under a load, which was chosen to bring six trial glasses near their measured densities. So fast a quench leaves more disorder than a real glass has, and the composition may really crystallise or unmix.", "cell": "Number 3 of 6. One cell's values scatter about the glass's.", "atoms_in_the_cell": {"Ga": 8, "Ge": 26, "Te": 66}, "structure": {"method": "A learned potential's quench, last relaxed in r²SCAN+rVV10 by our DFT code.", "cubic_cell_side_angstrom": 14.886, "positions_angstrom": {"Ga": [[11.26, 3.72, 12.52], [10.07, 1.28, 5.16], [2.37, 4.95, 14.55], [4.75, 12.88, 1.71], [10.87, 12.6, 7.59], [8.69, 13.86, 1.19], [13.58, 2.47, 3.44], [10.7, 0.46, 9.38]], "Ge": [[1.16, 6.67, 11.05], [7.41, 9.71, 1.26], [7.14, 5.3, 8.5], [1.83, 2.36, 4.93], [3.46, 14.55, 10.1], [4.52, 8.86, 9.78], [2.37, 12.07, 3.78], [8.64, 8.7, 10.05], [11.43, 6.67, 4.3], [2.08, 0.85, 8.43], [5.78, 6.43, 1.68], [11.23, 8.16, 12.93], [7.47, 4.47, 4.84], [0.11, 10.16, 12.17], [1.38, 2.61, 11.98], [7.55, 10.52, 8.7], [11.84, 10.17, 4.81], [0.11, 7.25, 5.28], [11.71, 11.7, 13.86], [8.2, 2.35, 14.57], [12.22, 7.09, 10.94], [2.7, 14.23, 14.09], [9.56, 4.11, 8.5], [7.39, 2.41, 11.08], [0.07, 12.51, 6.86], [3.31, 4.72, 7.92]], "Te": [[12.88, 12.68, 11.55], [3.8, 12.12, 12.9], [7.55, 1.24, 1.97], [1.57, 7.3, 0.39], [6.52, 7.04, 10.47], [0.28, 13.59, 4.43], [5.5, 9.6, 7.42], [9.11, 12.34, 3.26], [2.59, 7.23, 8.65], [4.82, 12.82, 4.31], [12.33, 1.85, 10.88], [10.35, 6.98, 0.22], [9.31, 9.86, 12.31], [6.37, 7.97, 14.53], [13.47, 13.19, 0.61], [3.3, 4.57, 5.21], [13.44, 5.21, 12.41], [3.23, 0.45, 6.19], [0.55, 3.08, 14.58], [14.35, 2.64, 5.93], [0.78, 5.61, 3.11], [9.81, 8.78, 5.52], [10.54, 14.41, 14.3], [5.89, 2.44, 5.29], [8.09, 5.47, 2.51], [13.15, 4.8, 2.26], [10.03, 9.51, 1.38], [1.08, 1.6, 2.46], [8.41, 12.22, 6.91], [2.15, 11.07, 7.52], [12.31, 3.74, 8.75], [13.4, 8.56, 3.46], [0.07, 14.34, 13.42], [2.31, 8.48, 12.73], [13.31, 9.31, 14.07], [10.58, 7.44, 8.81], [2.01, 12.49, 10.79], [5.75, 13.94, 9.0], [1.91, 9.83, 5.06], [6.64, 6.53, 6.26], [2.44, 11.66, 1.22], [4.63, 4.16, 0.95], [4.33, 7.95, 3.22], [3.02, 4.8, 12.02], [7.66, 0.22, 5.07], [12.84, 10.83, 7.24], [1.32, 3.31, 9.0], [11.84, 12.6, 3.68], [14.03, 8.77, 10.09], [6.49, 11.88, 10.7], [11.43, 1.03, 2.94], [9.91, 3.93, 5.69], [4.48, 0.43, 0.84], [3.71, 1.14, 12.23], [10.4, 12.83, 10.24], [6.62, 4.25, 13.66], [10.62, 3.35, 0.09], [12.87, 6.19, 6.57], [8.21, 0.38, 12.76], [8.49, 1.62, 8.7], [11.75, 0.13, 6.94], [5.3, 3.46, 9.21], [14.78, 14.3, 8.8], [6.68, 9.26, 3.74], [6.8, 12.11, 0.17], [8.98, 4.59, 11.5]]}}, "density": {"method": "The volume that VASP's r²SCAN+rVV10 gave after the learned potential's quench.", "known_error": "It was about 4% under the measured density in 32 chalcogenide glasses and films.", "g_per_cm3": 5.47}, "thermal_conductivity": {"method": "Calculated by the harmonic theory of Allen and Feldman, in r²SCAN+rVV10 without spin, by our plane-wave PAW DFT code. That relaxed the cell's atoms again at its volume, to 0.003 eV/Å, and found its force constants by perturbation theory, at 420 eV and Γ. They were interpolated to 4×4×4 wavevectors. The long-ranged forces of the Born charges are left out in this cell, where the filled and empty levels at that k-point, which may be a defect's, lie within 0.5 eV, and the levels there are smeared by 0.05 eV. A mode's diffusivity sums its couplings to the others by the heat flux, and we gave that sum's delta function a Gaussian's standard deviation of 0.29 meV, which is four spacings of the lower half of the modes. The modes have Bose–Einstein statistics, and the structure is frozen at every temperature. Anharmonicity, the long free paths of sound waves, any electrons' heat and a film's interfaces are left out.", "known_error": "It usually reads low, and it failed its check on changes. For about 35 chalcogenide glasses and films at room temperature, it gave a median of about 0.75 of the measured value, and 0.6 to 1.15 for eight in ten. Most bulk selenides read about 0.7, as did Ge₂Sb₂Te₅, the best-measured film, while one laboratory's films and two Te-rich glasses mostly read high. It followed the changes among bulk Ge–Ga–Se glasses, but among like tellurides it did worse than assuming none. Other temperatures are unchecked, and many such glasses soften or crystallise below 600 K.", "at_300_k_w_per_m_k": 0.141, "along_x_y_and_z_at_300_k_w_per_m_k": [0.131, 0.149, 0.143], "by_temperature_w_per_m_k": {"100 K": 0.133, "150 K": 0.138, "200 K": 0.139, "250 K": 0.14, "300 K": 0.141, "400 K": 0.141, "500 K": 0.142, "600 K": 0.142}}, "run_times": ["r²SCAN+rVV10 relaxation, perturbation theory and Allen–Feldman sums in our DFT code (100 atoms): 3,987 s on 16 vCPUs (AMD EPYC)."]}